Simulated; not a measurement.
{"formula": "Ag2CuZnF6", "space_group": "P2_1/c", "property": "electronic permittivity and Born charges", "method": {"name": "HSE06 perturbation theory, with the ions held, on the structure from r²SCAN, in its magnetic order and averaged over that order's domains", "program": "dft", "known_error": "In our tests of HSE06 on 15 magnetic insulators, beside four in which it gave no value or didn't finish, the electronic permittivity was typically 6% from the measured one, and no crystal's mean error was much over 10%, except in two compounds of Eu, whose values were 20 and 51% too high."}, "notes": ["The indices and the reflectance, at normal incidence, hold well below the gap and above the vibrations, and the polarisability is by Clausius and Mossotti's relation. A single permittivity is a mean over directions, and the single index and the reflectance follow from the mean electronic permittivity. The principal indices are listed lowest first, and the birefringence is their spread.", "Tensors have x along a and y in the plane of a and b, and a Born tensor is that of the atom at its site's listed position, with a row for each direction of the field. An element's sites are numbered in the structure's order.", "The structure's stability wasn't tested in HSE06.", "The remaining notes are on the crystal's structure and ground state.", "r²SCAN can choose the wrong magnetic order, or give one to a crystal that really has none."], "caution": "Some of these results are doubtful; see the notes after them.", "values": {"electronic_permittivity": 2.71, "refractive_index": 1.65, "principal_refractive_indices": [1.627, 1.655, 1.66], "birefringence": 0.033, "reflectance_below_the_gap": 0.06, "electronic_polarisability_Å3_per_formula_unit": 10.8, "electronic_permittivity_tensor": [[2.74, 0, -0.03], [0, 2.74, 0], [-0.03, 0, 2.66]], "born_charges_e": [{"site": "Ag", "mean": 1.4, "tensor": [[1.41, 0.1, -0.04], [0.07, 1.39, 0.01], [-0.03, 0.01, 1.39]]}, {"site": "Cu", "mean": 2.2, "tensor": [[2.31, 0.04, -0.15], [-0.01, 2.33, 0.05], [-0.16, 0.01, 1.96]]}, {"site": "Zn", "mean": 2.39, "tensor": [[2.41, 0.07, 0.03], [-0.02, 2.39, -0.08], [0.01, -0.03, 2.38]]}, {"site": "F1", "mean": -1.22, "tensor": [[-1.24, 0.32, 0.03], [0.33, -1.35, -0.06], [0.03, -0.08, -1.06]]}, {"site": "F2", "mean": -1.21, "tensor": [[-1.32, -0.31, 0.03], [-0.32, -1.26, -0.02], [0.03, -0.03, -1.06]]}, {"site": "F3", "mean": -1.26, "tensor": [[-1.2, 0.04, 0.04], [0.09, -1.13, 0.02], [0.04, 0.03, -1.45]]}]}, "structure": {"cell": {"a": 5.436, "b": 5.457, "c": 9.955, "beta": 122.6}, "sites": [["Ag", "4e", 0.241, 0.0339, 0.7496], ["Cu", "2a", 0, 0, 0], ["Zn", "2d", 0.5, 0, 0.5], ["F", "4e", 0.1559, 0.2097, 0.4646], ["F", "4e", 0.253, 0.6934, 0.4631], ["F", "4e", 0.3381, 0.0153, 0.2692]], "relaxed_in": "r²SCAN", "starting_structure": "a calculated one from the Alexandria database"}, "ground_state": {"method": "r²SCAN", "program": "dft", "energy_above_hull_meV_per_atom": 8, "magnetic_order": "antiferromagnetic"}, "notes_on_the_results": {"notes": ["Where the gap without exact exchange is narrow or closed, as it is here, HSE06's electronic permittivity can be far off.", "The remaining notes are on the crystal's structure and ground state.", "Without a U, the gap in r²SCAN of a compound with moments on an open d shell can be several times too narrow."]}, "run_times": {"this_property": ["HSE06 single point (40 atoms, 16 k-points, spin-polarised): 6.3 min on 16 vCPUs (Intel Xeon).", "HSE06 DFPT permittivity and Born charges with their ground state (40 atoms, 16 k-points, further k-points of its own for the field's response, spin-polarised): 73 min on 32 vCPUs (Intel Xeon).", "Together these used 41 vCPU-hours."]}}